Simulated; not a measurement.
{"formula": "Ba2NiAuAs2", "space_group": "P-6m2", "property": "electric field gradients and quadrupole couplings", "method": {"name": "r²SCAN+rVV10", "program": "dft", "known_error": "These runs use's own PAW data, which differ from the ground state's."}, "notes": ["The gradients are for atoms at rest. Vzz is the tensor's principal value of largest size. A coupling is the size of eQVzz/h, for the isotope's tabulated quadrupole moment Q (Stone, IAEA, INDC(NDS)-0833, 2021). A site's number counts its element's sites in the structure's order.", "Spin–orbit coupling is left out, which can move the gradients at and beside Au. In our tests it moved some heavy elements' by next to nothing, and Bi's in Bi₂Se₃ by over half."], "caution": "Some of these results are doubtful; see the notes after them.", "values": {"sites": {"Ba": {"Vzz_1e21_V_per_m2": -6.9, "asymmetry": 0.0, "isotope": "137Ba", "quadrupole_coupling_size_MHz": 39.4, "highest_NQR_line_MHz": 19.7}, "Ni": {"Vzz_1e21_V_per_m2": null}, "Au": {"Vzz_1e21_V_per_m2": 45.4, "asymmetry": 0.0, "Vzz_axis": "along c", "isotope": "197Au", "quadrupole_coupling_size_MHz": 600, "highest_NQR_line_MHz": 300}, "As1": {"Vzz_1e21_V_per_m2": -16.8, "asymmetry": 0.0, "isotope": "75As", "quadrupole_coupling_size_MHz": 126, "highest_NQR_line_MHz": 63.2}, "As2": {"Vzz_1e21_V_per_m2": -10.0, "asymmetry": 0.0, "isotope": "75As", "quadrupole_coupling_size_MHz": 75.3, "highest_NQR_line_MHz": 37.7}}}, "structure": {"cell": {"a": 4.342, "c": 9.388}, "sites": [["Ba", "2g", 0, 0, 0.2383], ["Ni", "1c", "1/3", "2/3", 0], ["Au", "1f", "2/3", "1/3", 0.5], ["As", "1d", "1/3", "2/3", 0.5], ["As", "1e", "2/3", "1/3", 0]], "relaxed_in": "r²SCAN+rVV10", "starting_structure": "a calculated one from the Open Quantum Materials Database"}, "ground_state": {"method": "r²SCAN+rVV10", "program": "dft", "energy_above_hull_meV_per_atom": 79, "magnetic_order": "none"}, "notes_on_the_results": {"notes": ["In 10²¹ V/m², Vzz comes out as −0.08 (asymmetry 0.00) at Ni. That isn't given as a value, since it changes much with the k-points.", "By Löwdin's projections in the DFT code, Au's d orbitals hold 9.61 electrons, and dxy + dx²−y² − (dxz + dyz)/2 − dz² is −0.07, with z along the axis of Vzz. These counts move charge from anions to cations, so they compare only between sites with like neighbours, and to about 0.03 electron. A positive imbalance makes Vzz more positive, but uneven p orbitals, which aren't counted, often outweigh it.", "The gradient at Au is less sure than the known error says. Those of linear gold(I) were 11 to 38% too small, and those of square-planar gold(III) up to 1.9 mm/s off, most of all where the measured one is near zero.", "At Ba, As1 and As2, a coarser mesh of k-points may change the gradient by up to a quarter, or by 0.04 × 10²¹ V/m² where it is small."]}, "run_times": {"this_property": ["r²SCAN+rVV10 single point with electric field gradients (6 atoms, 3,249 k-points): 77 s on 4 vCPUs (Intel Xeon).", "r²SCAN+rVV10 single point with electric field gradients on a coarser k-mesh as a check (6 atoms, 1,575 k-points): 32 s on 4 vCPUs (Intel Xeon).", "r²SCAN+rVV10 single point (6 atoms, 864 k-points, spin-polarised): 2.0 min on 4 vCPUs (AMD EPYC).", "Together these used 15 vCPU-minutes."]}}